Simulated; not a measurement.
{"formula": "NaHF2", "space_group": "R-3m", "property": "band gap", "method": {"name": "HSE06, without phonons or spin–orbit coupling, but for the values that name the coupling", "program": "dft"}, "notes": ["Coordinates of k are in the reciprocal axes of the conventional cell."], "structure": {"cell": {"a": 3.427, "c": 13.712}, "sites": [["Na", "3a", 0, 0, 0], ["H", "3b", 0, 0, 0.5], ["F", "6c", 0, 0, 0.4172]], "relaxed_in": "r²SCAN", "starting_structure": "a measured one, of the deuterated compound, from the Crystallography Open Database"}, "values": {"band_gap_eV": 9.22, "gap_type": "direct", "valence_top_at": "Γ", "conduction_bottom_at": "Γ", "least_direct_gap_eV": 9.22, "band_gap_with_spin_orbit_eV": 9.2}, "ground_state": {"method": "r²SCAN", "program": "dft", "energy_above_hull_meV_per_atom": 0, "band_gap_eV": 7.81, "magnetic_order": "none"}, "notes_on_the_results": {"notes": ["The valence bands are as high at a point near k = (0.1, 0.1, 0), to within 0.01 eV.", "The gap with spin–orbit coupling is HSE06's, less the 0.02 eV that the coupling takes from the gap in r²SCAN on this structure."], "on_the_method": {"known_error": "In our tests on 19 halides to which it gave over 6 eV, HSE06 was 2 eV narrower than the measured gap on average."}}, "run_times": {"this_property": ["HSE06 single point with band energies (4 atoms, 108 k-points, bands at 3 k-points): 6 s on 16 vCPUs (AMD EPYC).", "r²SCAN+SOC single point with band energies (4 atoms, 196 k-points, with a search for the band edges over many further k-points): 7 s on 4 vCPUs (AMD EPYC).", "Together these used 2.1 vCPU-minutes.", "Of these, the runs added for a study of the band edges with spin–orbit coupling (methods run: r²SCAN+SOC) used 28 vCPU-seconds.", "A calculation may also rest on runs that weren't added for it."]}}